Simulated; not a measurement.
{"formula": "Sc2Au3Zn", "space_group": "P-3m1", "property": "Bader charges", "method": {"name": "r²SCAN, with Bader's analysis of the density", "program": "our DFT code", "known_error": "In our tests on over 100 crystals, our DFT code's and VASP's mean charges of an element differed by 0.01 e in the median, and by about 0.3 e at most, in perchlorates, where our DFT code's match a calculation with all the electrons."}, "notes": ["Sites are numbered by element in the order of the structure's list, and are given only where an element's atoms differ by 0.05 e or more.", "A Bader charge is not an oxidation state: in a salt it's usually smaller, and in an alloy it also counts how the atoms share the space.", "Our own script averages the atoms' charges, and gives any maximum of the density on a bond between two like atoms of a non-metal or metalloid to those atoms.", "Electrons between the atoms, as in an electride, count as an atom's unless the density has a maximum there.", "The values leave out spin–orbit coupling."], "structure": {"cell": {"a": 4.682, "c": 11.453}, "sites": [["Sc", "1a", 0, 0, 0], ["Sc", "1b", 0, 0, 0.5], ["Sc", "2d", "1/3", "2/3", 0.1821], ["Au", "2c", 0, 0, 0.2491], ["Au", "2d", "1/3", "2/3", 0.4265], ["Au", "2d", "1/3", "2/3", 0.9275], ["Zn", "2d", "1/3", "2/3", 0.6685]], "relaxed_in": "r²SCAN", "starting_structure": "a calculated one from the Alexandria database"}, "values": {"mean_charges_e": {"Sc": 1.67, "Au": -1.23, "Zn": 0.34}, "charges_of_unlike_sites_e": {"Au1": -1.28, "Au2": -1.06, "Au3": -1.35}, "mean_basin_volumes_Å3": {"Sc": 10.5, "Au": 24.6, "Zn": 14.1}}, "ground_state": {"method": "r²SCAN", "program": "our DFT code", "energy_above_hull_meV_per_atom": 64, "magnetic_order": "none"}, "run_times": {"this_property": ["Our DFT code, r²SCAN single point with Bader charges (12 atoms, 540 k-points): 21 s on 4 vCPUs (AMD EPYC)."]}}